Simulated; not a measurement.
{"formula": "Zr2Ni3Ga5", "space_group": "Cmc2_1", "property": "orbital make-up of the electronic states", "method": {"name": "r²SCAN, with Löwdin's projections of the states", "program": "our DFT code", "known_error": "In our tests on 61 crystals, our DFT code and VASP agreed within 0.05 eV on a centre and 1 point on a share nine times in ten, but another choice of orbitals often changes a share by 10 to 60% of itself, and typically moves a centre by 0.1 eV, or by 0.3 for an early metal's d and 0.7 for a metal's p."}, "notes": ["Our DFT code projects the states on free atoms' orbitals, made orthogonal by Löwdin's method, and our own script averages over energy, so counts and shares are approximate.", "A shell's centre is the mean energy of the middle 80% of its filled states, over all its element's atoms, and its marks are the means around their 10% and 90% points. Its count includes its share of the bonds, so a formally empty shell has one too.", "Energies are from the Fermi level, and states are counted down to −12 eV, or −17 for Zr 4d, Ga 4s and Ga 4p. A shell may have gaps between its marks, so its centre is a mean and needn't be a level. Weight in a distant band can pull a mark far out, and the centre too.", "Densities of states are of both spins, and are converged to about 5%, except beside narrow peaks and in dips. Those at the Fermi level are averaged over about 0.1 eV, so beside a steep edge they take in its tail.", "The rest of the states lies in shells that aren't named, such as most elements' outer s, or in no orbital, as between the atoms. Most metals' empty p shells aren't projected on, so their neighbours' counts and shares take in part of that weight."], "structure": {"cell": {"a": 4.009, "b": 23.438, "c": 6.364}, "sites": [["Zr", "4a", 0, 0.0206, 0], ["Zr", "4a", 0, 0.3279, 0.0275], ["Ni", "4a", 0, 0.1068, 0.7375], ["Ni", "4a", 0, 0.2759, 0.5379], ["Ni", "4a", 0, 0.4506, 0.7808], ["Ga", "4a", 0, 0.0992, 0.3531], ["Ga", "4a", 0, 0.2068, 0.829], ["Ga", "4a", 0, 0.2117, 0.2411], ["Ga", "4a", 0, 0.3786, 0.4996], ["Ga", "4a", 0, 0.4494, 0.1706]], "relaxed_in": "r²SCAN", "starting_structure": "a calculated one from the Alexandria database"}, "values": {"filled_shells": {"Zr 4d": {"electrons_per_atom": 3.1, "centre_eV": -2.44, "lower_mark_eV": -6.3, "upper_mark_eV": -0.4}, "Ni 3d": {"electrons_per_atom": 8.8, "centre_eV": -2.19, "lower_mark_eV": -3.4, "upper_mark_eV": -1.1}, "Ga 4s": {"electrons_per_atom": 1.1, "centre_eV": -6.91, "lower_mark_eV": -9.7, "upper_mark_eV": -2.7}, "Ga 4p": {"electrons_per_atom": 2.3, "centre_eV": -3.49, "lower_mark_eV": -7.9, "upper_mark_eV": -0.7}}, "states_at_the_fermi_level_per_eV_per_atom": 0.36, "mean_states_per_eV_per_atom_in_ranges_from_the_fermi_level": {"−1.5 to 0 eV": 0.68, "−0.3 to 0 eV": 0.41, "0 to 0.3 eV": 0.4, "0 to 1.5 eV": 0.41}, "shares_at_the_fermi_level_percent": {"Zr 4d": 36, "Ga 4p": 28, "Ni 3d": 27, "Ga 4s": 3, "the rest": 6}, "states_at_the_fermi_level_per_eV_per_atom_of_its_element": {"Zr 4d": 0.65, "Ni 3d": 0.32, "Ga 4s": 0.024, "Ga 4p": 0.21}}, "ground_state": {"method": "r²SCAN", "program": "our DFT code", "energy_above_hull_meV_per_atom": 19, "magnetic_order": "none"}, "notes_on_the_results": {"notes": ["Within 1.5 eV of the Fermi level the density of states, per eV and atom and averaged over about 0.1 eV, is highest (1.01) at −1.35 eV. Within 1.5 eV of the Fermi level it is lowest (0.26) at +0.70 eV."]}, "run_times": {"this_property": ["Our DFT code, r²SCAN single point with density of states (20 atoms, 486 k-points, 3,179-point k-mesh for the density of states): 9.3 min on 16 vCPUs (Intel Xeon)."]}}